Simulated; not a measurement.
{"formula": "Mn2TeO6", "space_group": "P4_2/mnm", "property": "refractive index and optical absorption", "method": {"name": "r²SCAN+U by independent particles, moved to HSE06's gap, without excitons, local fields, phonons or spin–orbit coupling", "program": "dft", "known_error": "We have no test on magnets, and in our tests on 54 other crystals with direct gaps over 1.2 eV, it missed the refractive index measured below the gap by 3% on average."}, "notes": ["The onsets share the error of HSE06's gap. In our tests on 44 magnetic insulators of 3d metals, HSE06 missed the measured gap, mostly an edge of absorption, by 0.7 eV on average, and was usually too wide.", "Coordinates of k are in the reciprocal axes of the conventional cell.", "The remaining notes are on the crystal's structure and ground state.", "In our tests on oxides, the gap in r²SCAN with a U missed measured ones by 0.5 eV on average, and was about as often too wide as too narrow.", "r²SCAN+U can choose the wrong magnetic order, or give one to a crystal that really has none."], "caution": "Some of these results are doubtful; see the notes after them.", "values": {"refractive_index_at_long_wavelengths": 2.38, "electronic_permittivity": 5.67, "refractive_index_at_589_nm": 2.73, "refractive_index_at_589_nm_by_polarisation": {"across c": 2.72, "along c": 2.75}, "birefringence_at_long_wavelengths": 0.131, "birefringence_at_589_nm": 0.035, "abbe_number": null, "onset_of_direct_absorption_at_1_per_μm_eV": 2.52, "onset_above_band_gap_eV": 0.0, "onset_of_direct_absorption_at_10_per_μm_eV": 2.52, "direct_absorption_at_589_nm_per_μm": 0, "efficiency_of_an_ideal_solar_cell_0.5_μm_thick_by_direct_absorption_percent": 12.2}, "structure": {"cell": {"a": 4.718, "c": 8.861}, "sites": [["Mn", "4e", 0, 0, 0.3349], ["Te", "2a", 0, 0, 0], ["O", "4f", 0.2996, 0.2996, 0], ["O", "8j", 0.3147, 0.3147, 0.3348]], "relaxed_in": "r²SCAN+U (U = 1.7 eV on Mn)", "starting_structure": "a calculated one from the Materials Project"}, "ground_state": {"method": "r²SCAN+U", "program": "dft", "energy_above_hull_meV_per_atom": 0, "magnetic_order": "antiferromagnetic"}, "notes_on_the_results": {"notes": ["Every transition is moved up by 1.42 eV, which makes the least direct gap 2.52 eV, as in HSE06. That is also its band gap, to within 0.02 eV.", "The transition across r²SCAN+U's least direct gap, at a point near k = (0.22, 0.01, 0.5), is weak: its Kane energy 2|p|²/m is 0.19 eV, as a mean over polarisations (0.18 across c and 0.21 along c). No transition at that point up to 3.0 eV higher has a mean Kane energy of 1 eV. But absorption is strong just above that gap, so the transition across the least direct gap doesn't describe the edge.", "Up to 10 eV, the mean ε₂, smoothed by 0.1 eV, has 6 peaks, of which the lowest in energy and the most prominent are 6.0 at 2.6 eV, 2.9 at 4.5 eV, 4.7 at 5.8 eV and 4.8 at 6.3 eV.", "The mean index rises by 1.4311 from 656 to 486 nm, for an Abbe number of 1.2, which doesn't count, since the crystal absorbs at or near those wavelengths.", "Sunlight (AM1.5G) offers 6.0 mA/cm² above the band gap of 2.51 eV, of which a film 500 nm thick on a mirror, with no reflection at its front, absorbs 6.0. With only the radiative loss of a perfect absorber with that gap, a film's efficiency would be 12.2%. That is as uncertain as the absorption near the edge.", "The shift exceeds the gap that it corrects, so the strength of the absorption near the edge is uncertain. Where that absorption is strong, the index is uncertain too, even at long wavelengths. In a magnet one shift for all transitions is crude, and those within an ion's own shell, which colour many such crystals, are missing. If p, d or f levels of Te form a band edge, spin–orbit coupling mixes them, which can brighten a weak or forbidden transition, though not one that parity forbids."]}, "run_times": {"this_property": ["HSE06 single point with band energies (18 atoms, 75 k-points, bands at 8 k-points, spin-polarised): 48 s on 16 vCPUs (AMD EPYC).", "r²SCAN+U single point with independent-particle optics (18 atoms, 192 k-points, 48-point k-mesh for the optics, 149 bands, k·p interpolation between the k-points, spin-polarised): 1.8 min on 4 vCPUs (AMD EPYC).", "r²SCAN+U single point with independent-particle optics (18 atoms, 192 k-points, 1 k-point for the optics, 43 empty bands, spin-polarised): 74 s on 4 vCPUs (AMD EPYC).", "Together these used 25 vCPU-minutes."]}}